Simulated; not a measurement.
{"step": "Rh(EtCp)(chd)* → Rh(cyclo[C(CHCH3)CHCHCHCH])(chd)* + H*", "covered_by": "NH*, 14 in the cell, or 7.9 a nm²", "abbreviations": {"EtCp": "ethylcyclopentadienyl, C7H9", "chd": "1,3-cyclohexadiene, C6H8"}, "face": "Rh(211)", "about": "Part of a network of reactions for the thermal atomic layer deposition of Rh on itself. The slab was cut from the crystal at rev-vdW-DF2's lattice (a = 3.811 Å), and is 8.4 Å thick, with its lowest 50% of atoms held. It has (111) terraces three atoms wide, between (100) steps. In rev-vdW-DF2's tests of this slab with Cl, CO and an adatom, a finer k-mesh than the energies' moved an energy of adsorption by up to 0.02 eV (1.3%), a wider cell (where the site was the same) by 0.006 eV (0.4%), and more held layers by 0.03 eV (1.7%), where the percentages are of those energies' mean size. The clean slab has no moment in rev-vdW-DF2, but r²SCAN+rVV10 has a magnetic state that is 2 meV an atom lower, which isn't used.", "method": "Plane-wave PAW DFT in our DFT code. rev-vdW-DF2 made the structures and vibrations, from starts that learned potentials proposed, and r²SCAN+rVV10, optB88-vdW and RPBE are single points on those structures. optB88-vdW is close kin to rev-vdW-DF2, so their agreement shows little. RPBE has no dispersion, so it binds large fragments too weakly, to the slab and to each other. A star marks what is adsorbed. Energies are electronic, with no zero-point energy unless they say so. PET-MAD ran with D3 dispersion. The slab is Rh120, with its lowest 60 atoms held, in a cell of 1.78 nm² by 30 Å, with a dipole correction. Its k-mesh is 2×2 shifted for structures and 2×2 shifted for energies, which are extrapolated from a Gaussian smearing of 0.2 eV. Each energy had a search for lower electronic states. rev-vdW-DF2's also tested for a magnet, and the other methods have spin only where it found one. In a bond or a structure the slab's atoms are marked (s) and the layer's (l), and z is from the slab's highest atom under the layer alone. Atoms count as bonded within 1.22 times the sum of their covalent radii plus 0.1 Å, and hollows of different stacking aren't told apart. Wavenumbers are with the slab held still, so by the reduced mass the stretch of a bond to one of its atoms is too low, by up to about half where that atom is much the lighter. The layer is held still too, so the stretch of a heavy atom's bond to one of its light atoms can be several times too low. The layer's copies are spectators, and whatever the equation names is added to them. Every structure has that same count, which stay whole on the slab but are arranged anew, and its energy is taken against the layer alone, as its own search arranged it, which needn't be the lowest way. What is added can squeeze the spectators into the rest of a small cell, which can cost more than on a wide face at this coverage. Only a metal atom that is added, bare or in a complex, may bond to spectators, and not if one of its ligands is their like. Any other bond to one counts as another species, and so as another step. Whether such a layer would form, or last at a process's temperature, isn't tested here. Each reactant and product is at its lowest found, in a cell of its own with the whole layer. But Rh(EtCp)(chd)* was sought by landing the free molecule, so a lower form may lie behind a barrier. A path may pass through such a form, and the values still count from the given one.", "the_layer_alone_in_rev-vdW-DF2": {"copies_by_their_bonds": {"N to 3 Rh": 10, "N to 4 Rh": 4}}, "search": "The learned potential PET-MAD began 18 scans and 40 guesses with the bonds half made, tried tops in 112 further arrangements of the spectators, and refined the lowest. DFT tried 3 of its lowest paths, and a lower one may exist. Moves between sites, of the spectators too, are taken to be faster than the step.", "known_errors": ["Against 15 barriers of small molecules on Ru, Rh, Ir and NiAl, derived from measurements (three are those of functionals that match molecular beams, one of them RPBE), the mean absolute error was 0.41 eV (46% of the mean size) in rev-vdW-DF2, 0.50 (55%) in r²SCAN+rVV10, 0.35 (39%) in optB88-vdW and 0.16 (18%) in RPBE. On average rev-vdW-DF2 put the 7 from the gas 0.56 eV (77%) too low, the 5 splittings on the surface 0.29 eV (31%) too low and the 3 recombinations 0.28 eV (22%) too high. In rev-vdW-DF2, 29 differences between them of over 0.2 eV (0.87 on average) were 58% off, and 86% had the right sign. So rev-vdW-DF2 missed our pass mark (0.2 eV and 25%, with differences under 50% off and 85% right in sign). RPBE met it. Trends between faces are barely tested. No measured case had a halogen, a precursor or a large ligand, or was on Mo or a silicide.", "In all 26 whole reactions that were checked against tabulated enthalpies (of metal halides, carbonyls and RuO₄), all four methods put the way from the gaseous precursor to the film too far uphill, by a mean 1.6 to 1.9 eV a molecule (47% to 57% of the mean size). Their spread doesn't show this error, and how it's shared among the steps is unknown.", "That check is of clean faces. Among spectators only two values were checked, water's binding among O on Ru and CO's barrier to burning among O on Rh (with 0.44 of a layer, against the measured 0.5), and the mean absolute error was 0.18 eV (20% of the mean size) in rev-vdW-DF2, 0.33 (37%) in r²SCAN+rVV10, 0.18 (21%) in optB88-vdW and 0.27 (30%) in RPBE. These are too few for a pass.", "A lower arrangement may exist. A fragment that is no step's reactant has seldom had such a start.", "Of 161 random states and tops on covered faces, a search twice as long from another seed found one lower by over 0.1 eV for 29 (18%), by 1.12 eV at most, and only a higher one for 25. It found one for 1 of the 2 that had none.", "In 14 random cases with no spin in the narrower cells, VASP's r²SCAN+rVV10 gave the saddles' heights over their two ends within 0.008 eV of this program's on average (1.0% of their mean size), and 0.04 eV at worst."], "outcome": "The top is a saddle that was converged on DFT's forces, with a negative curvature along its mode. DFT relaxations from its two sides gave the structures before and after it. Those could stop at 0.05 eV/Å, so either may be a shelf and no true minimum.", "top_above_the_reactants_eV": {"covered": {"rev-vdW-DF2": 1.48, "r²SCAN+rVV10": 1.59, "optB88-vdW": 1.45, "RPBE": 0.99, "range": "0.60 eV, 44% of their mean size (0.14 eV without RPBE)"}, "clean": {"rev-vdW-DF2": 0.74, "r²SCAN+rVV10": 0.72, "optB88-vdW": 0.81, "RPBE": 0.87}}, "top_above_the_free_molecule_eV": {"covered": {"rev-vdW-DF2": 0.44, "r²SCAN+rVV10": 0.2, "optB88-vdW": 0.26, "RPBE": 1.81, "range": "1.61 eV, 238% of their mean size (0.24 eV without RPBE)", "signs": "agree"}, "clean": {"rev-vdW-DF2": -2.89, "r²SCAN+rVV10": -3.52, "optB88-vdW": -2.75, "RPBE": 0.43}}, "rise_of_the_top_from_the_clean_face_eV": {"rev-vdW-DF2": 3.33, "r²SCAN+rVV10": 3.72, "optB88-vdW": 3.0, "RPBE": 1.38, "range": "2.34 eV, 82% of their mean size (0.72 eV without RPBE)", "signs": "agree"}, "rates": {"about": "By transition-state theory, at kT/h over the highest in free energy of the top and the two sides, with no tunnelling, diffusion or count of equivalent paths. Where two fragments meet, a constant is per site, and is to be multiplied by both coverages. The adsorbate's atoms vibrate harmonically on a rigid slab, with imaginary modes and those under 50 cm⁻¹ raised to that, which understates the entropy of what is loosely bound. They leave out the layer's own vibrations and the entropy of its arrangements. The products apart have no energy here, so no rise to them is counted.", "°C": [200, 300, 400], "forward": {"rev-vdW-DF2_zero_point_change_to_the_top_eV": -0.12, "rev-vdW-DF2_prefactor_over_the_top_at_300_°C_per_s": "1.0e+12", "log10_rate_constant_per_s": {"rev-vdW-DF2": [-2.5, 0.1, 1.9], "r²SCAN+rVV10": [-3.7, -0.9, 1.1], "optB88-vdW": [-2.2, 0.3, 2.1], "RPBE": [2.7, 4.4, 5.5], "range": [6.4, 5.3, 4.4], "range_without_RPBE": [1.5, 1.2, 1.0]}}, "from_the_gas": {"about": "Of an ideal gas that is trapped at every collision, and then either leaves or takes this step, on 15 sites a nm². It assumes a free way to where the path begins, which may be a ready hole in the layer, so the real chance may be orders of magnitude lower.", "collisions_per_site_and_s_at_10_Pa": [4900.0, 4400.0, 4100.0], "log10_chance_per_collision_if_the_way_in_is_free": {"rev-vdW-DF2": [-9.8, -9.0, -8.4], "r²SCAN+rVV10": [-7.3, -6.9, -6.6], "optB88-vdW": [-7.9, -7.4, -7.0], "RPBE": [-24.4, -21.1, -18.7], "range": [17.1, 14.2, 12.1], "range_without_RPBE": [2.5, 2.1, 1.8]}}}, "in_rev-vdW-DF2": {"apart": {"Rh(EtCp)(chd)*": "no bond to the slab"}, "along_the_path": {"before": {"eV_against_the_top_on_the_structures_mesh": -1.36, "parting_C6–H8_Å": 1.11, "bonded": "no bond to the slab"}, "top": {"eV_against_the_top_on_the_structures_mesh": 0.0, "parting_C6–H8_Å": 1.6, "bonded": "C to 1 Rh; H to 1 Rh"}, "after": {"eV_against_the_top_on_the_structures_mesh": -0.59, "parting_C6–H8_Å": 2.94, "bonded": "C to 1 Rh; H to 2 Rh"}}, "at_the_top": {"bonds_to_the_slab_Å": {"C6–Rh(s)": [2.31], "H8–Rh(s)": [1.57]}, "own_bonds_Å": {"C2–C6": 1.53, "Rh1–C9": 2.22, "C6–C9": 1.48, "Rh1–C10": 2.19, "C9–C10": 1.44, "Rh1–C12": 2.27, "C10–C12": 1.44, "Rh1–C14": 2.29, "C12–C14": 1.42, "Rh1–C16": 2.22, "C9–C16": 1.45, "C14–C16": 1.43, "Rh1–C18": 2.11, "Rh1–C20": 2.12, "C18–C20": 1.43, "Rh1–C22": 2.15, "C20–C22": 1.44, "C22–C24": 1.52, "C24–C27": 1.54, "Rh1–C30": 2.15, "C18–C30": 1.44, "C27–C30": 1.52}, "bader_charge_e": -0.07, "bader_charges_e": {"Rh1": 0.47, "C2": 0.03, "C6": -0.06, "C9": -0.08, "C10": -0.12, "C12": -0.11, "C14": -0.09, "C16": -0.12, "C18": -0.1, "C20": -0.1, "C22": -0.08, "C24": 0.06, "C27": 0.05, "C30": -0.09}, "work_function_eV": {"the_layer_alone": 3.48, "with_it": 3.32}, "wavenumbers_cm-1": "784i 24 30 47 50 61 80 92 120 143 156 203 225 245 276 304 340 348 381 393 440 446 461 513 552 580 599 615 632 702 763 784 797 813 821 827 840 856 864 882 885 896 916 934 978 978 998 1006 1010 1028 1037 1050 1054 1089 1097 1123 1167 1190 1220 1225 1245 1282 1301 1316 1329 1349 1363 1378 1385 1407 1409 1427 1435 1443 1447 1451 2062 2883 2895 2919 2930 2934 2952 2980 2988 3000 3023 3076 3088 3089 3126 3132 3149", "to_the_nearest_spectators_Å": ["H11–H(l) 2.25", "H8–N(l) 2.45", "C10–H(l) 2.66"], "structure_Å": "Rh1 0.00 0.00 4.64; C2 2.89 2.17 3.29; H3 2.69 3.19 3.67; H4 3.04 1.51 4.17; H5 3.83 2.21 2.72; C6 1.75 1.63 2.43; H7 2.02 0.63 2.04; H8 2.04 2.92 1.53; C9 0.44 1.54 3.11; C10 -0.68 0.73 2.69; H11 -0.70 0.13 1.79; C12 -1.78 0.94 3.60; H13 -2.76 0.48 3.52; C14 -1.34 1.86 4.60; H15 -1.93 2.21 5.44; C16 0.02 2.20 4.32; H17 0.63 2.87 4.92; C18 -0.29 -1.83 5.66; H19 -1.29 -2.16 5.95; C20 0.49 -0.95 6.48; H21 0.11 -0.56 7.43; C22 1.70 -0.49 5.86; H23 2.20 0.35 6.35; C24 2.61 -1.44 5.11; H25 3.27 -0.86 4.44; H26 3.27 -1.96 5.82; C27 1.78 -2.44 4.28; H28 2.10 -2.43 3.23; H29 1.95 -3.48 4.64; C30 0.30 -2.11 4.38; H31 -0.35 -2.62 3.66; Rh(s) 1.38 2.28 0.24; H(l) 0.32 -1.87 1.64; N(l) -0.25 3.25 0.71; H(l) -2.56 1.32 0.91"}}, "notes": ["Rh(EtCp)(chd)* is bound differently on the clean face (Rh to 5 Rh; C to 1 Rh (×4); C to 2 Rh), so the two faces' values are of unlike states.", "The two faces' tops are bound in unlike ways, so their difference includes a change of path.", "In RPBE the reactant lies above the free molecule at this structure, so barriers and rates from that state mean little there."], "doubts": ["Some of these results are doubtful; see the notes after them."], "notes_on_the_results": {"doubts": ["Rh(EtCp)(chd)* on the clean face has a ring that lies on the slab, and holds its Rh by only one carbon, so it's well on the way to splitting."]}, "run_times": ["a search for a fragment's layers with the learned potential PET-MAD (200 atoms): 6,459 s on 16 vCPUs (Intel Xeon).", "anneals by molecular dynamics, and relaxations with a learned potential, and not DFT (148 atoms): 104 s on one shared H100.", "relaxations with a learned potential, and not DFT (148 atoms): 1 s on one shared H100.", "rev-vdW-DF2 relaxation of a slab in our DFT code, 5 runs (148 atoms): 178 to 310 s each on 16 vCPUs (AMD EPYC).", "rev-vdW-DF2 single point on a slab in our DFT code, with a search for lower electronic states, 4 runs (148 to 179 atoms): 140 to 2,606 s each on 16 vCPUs (AMD EPYC, Intel Xeon).", "a search for a fragment's poses with the learned potential PET-MAD (151 atoms): 2,870 s on 16 vCPUs (Intel Xeon).", "a search for a step's saddles with the learned potential PET-MAD, 2 runs (151 to 179 atoms): 3,333 to 3,546 s each on 16 vCPUs (AMD EPYC).", "a search for a fragment's poses among spectators with the learned potential PET-MAD (179 atoms): 3,174 s on 16 vCPUs (Intel Xeon).", "rev-vdW-DF2 search for a saddle and its ends in our DFT code, with the learned potential PET-MAD choosing the steps (179 atoms): 5,476 s on 16 vCPUs (AMD EPYC).", "r²SCAN+rVV10 single point on a slab in our DFT code, with a search for lower electronic states, 2 runs (148 to 179 atoms): 579 to 606 s each on 16 vCPUs (AMD EPYC, Intel Xeon).", "optB88-vdW single point on a slab in our DFT code, with a search for lower electronic states, 2 runs (148 to 179 atoms): 209 to 401 s each on 16 vCPUs (Intel Xeon).", "RPBE single point on a slab in our DFT code, with a search for lower electronic states, 2 runs (148 to 179 atoms): 284 to 435 s each on 16 vCPUs (Intel Xeon).", "rev-vdW-DF2 force constants of an adsorbate by finite differences in our DFT code, 6 runs (179 atoms): 3,018 to 4,954 s each on 16 vCPUs (Intel Xeon)."]}